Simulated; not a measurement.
{"series": "the step X–Y + NH₃ → X–NH₂ + H–Y (X and Y are the bond's own atoms), at the bonds of one interface in a stack of SiO₂ on strained Si₀.₇₅Ge₀.₂₅(001), at interface 1, strained Si₀.₇₅Ge₀.₂₅(001) under SiO₂", "what_changes": "the bond", "about": "These values are gathered from the members' own records, and the series may have further members that aren't given here. A pair of members is compared in the methods that have both. The methods disagree on it if two put it in opposite orders, each by more than any stated margin, and it's otherwise too close to tell if one is within that margin. Signs are counted likewise. A percentage is null where the mean size is within the margin. Agreement between methods doesn't show that they're right.", "quantities": [{"quantity": "the barrier from the start, in eV", "methods_and_checks": ["Plane-wave PAW DFT, with waves that fade out about a cutoff of 510 eV and end at 561, the one k-point (¼, ¼, ¼) and 0.01 eV of Gaussian smearing. A learned potential proposed each route, and r²SCAN and HSE06 each relaxed its ends and its elastic band, unless a member's note says otherwise. The other hybrids are single points on HSE06's path, and the other functionals on r²SCAN's. Each member has its own lowest route, so the partner atoms can differ, as well as what the series changes. A route has a start and an end. Each is this route's own local minimum, with the reactants or the products side by side, and their lowest form can lie well under it. Against 10 measured activation energies of H₂'s reaction with dangling bonds and of the H's loss, with zero-point terms, HSE06 was 0.35 eV off on average (16% of their size). That missed our marks, but beat predicting no change between like cases. The others' mean misses were: HISS 0.36 eV (17%), r²SCAN 0.39 eV (18%). At the Si and Ge of a channel, its barriers counted from H₂ in the gas were on average 0.33 eV too low (21%), and its energies to free an H atom 0.48 eV too high (18%). Some of the measured barriers count from H₂ dissolved in the oxide, which could move that first error by 0.1 eV (6%) either way. Those are all in Si, SiGe, SiC or SiO₂, and no other material's, passivant's or step's energy was checked. On SiO₂ on strained Si₀.₇₅Ge₀.₂₅(001): The disorder of so small a cell leaves a built-in field of about 0.5 V/nm in the film, in HSE06, which shifts its levels with depth. The alloy's order has two planes of pure Si and two of half Ge in turn, which a trend with depth will follow. The three planes beside interface 2 have no Ge."], "members": [{"member": "one of the stack's own Si–O bonds, at Si104–O144, 0.6 Å into the Si₀.₇₅Ge₀.₂₅ from interface 1, strained Si₀.₇₅Ge₀.₂₅(001) under SiO₂", "note": "In HSE06 and r²SCAN the step between the relaxed ends differs from its name, as Si125–N209 also breaks.", "HSE06": 1.76, "HISS": 1.84, "r²SCAN": 1.85, "r²SCAN+rVV10": 1.85, "RPBE": 1.79}, {"member": "one of the stack's own Si–O bonds, at Si131–O190, 0.8 Å into the amorphous SiO₂ from interface 1, strained Si₀.₇₅Ge₀.₂₅(001) under SiO₂", "note": "In HSE06 the step between the relaxed ends differs from its name, as Si134–N209 also breaks. In HSE06 and r²SCAN an atom over 5 Å away moves by over 0.4 Å between the ends, so the energies may include a change in the stack itself. The two paths differ in whether Si134–N209 changes, so some of the functionals' spread may come from that.", "HSE06": 2.47, "HISS": 2.6, "r²SCAN": 2.32, "r²SCAN+rVV10": 2.31, "RPBE": 2.23}], "agreement": {"margin": 0.05, "all methods": {"on_each_member's_sign": {"agree": 2, "disagree": 0}, "on_each_pair's_order": {"agree": 1, "disagree": 0}}, "HISS against HSE06": {"on_each_member's_sign": {"agree": 2, "disagree": 0}, "on_each_pair's_order": {"agree": 1, "disagree": 0}, "mean_difference": 0.105, "mean_absolute_difference_as_percent_of_the_mean_size": 5.0, "mean_absolute_difference_in_changes_between_members_as_percent_of_their_mean_size": 7.0}, "r²SCAN against HSE06": {"on_each_member's_sign": {"agree": 2, "disagree": 0}, "on_each_pair's_order": {"agree": 1, "disagree": 0}, "mean_difference": -0.03, "mean_absolute_difference_as_percent_of_the_mean_size": 5.7, "mean_absolute_difference_in_changes_between_members_as_percent_of_their_mean_size": 33.8}, "r²SCAN+rVV10 against HSE06": {"on_each_member's_sign": {"agree": 2, "disagree": 0}, "on_each_pair's_order": {"agree": 1, "disagree": 0}, "mean_difference": -0.035, "mean_absolute_difference_as_percent_of_the_mean_size": 5.9, "mean_absolute_difference_in_changes_between_members_as_percent_of_their_mean_size": 35.2}, "RPBE against HSE06": {"on_each_member's_sign": {"agree": 2, "disagree": 0}, "on_each_pair's_order": {"agree": 1, "disagree": 0}, "mean_difference": -0.105, "mean_absolute_difference_as_percent_of_the_mean_size": 6.4, "mean_absolute_difference_in_changes_between_members_as_percent_of_their_mean_size": 38.0}}}, {"quantity": "the reverse barrier, in eV", "methods_and_checks": ["Plane-wave PAW DFT, with waves that fade out about a cutoff of 510 eV and end at 561, the one k-point (¼, ¼, ¼) and 0.01 eV of Gaussian smearing. A learned potential proposed each route, and r²SCAN and HSE06 each relaxed its ends and its elastic band, unless a member's note says otherwise. The other hybrids are single points on HSE06's path, and the other functionals on r²SCAN's. Each member has its own lowest route, so the partner atoms can differ, as well as what the series changes. A route has a start and an end. Each is this route's own local minimum, with the reactants or the products side by side, and their lowest form can lie well under it. Against 10 measured activation energies of H₂'s reaction with dangling bonds and of the H's loss, with zero-point terms, HSE06 was 0.35 eV off on average (16% of their size). That missed our marks, but beat predicting no change between like cases. The others' mean misses were: HISS 0.36 eV (17%), r²SCAN 0.39 eV (18%). At the Si and Ge of a channel, its barriers counted from H₂ in the gas were on average 0.33 eV too low (21%), and its energies to free an H atom 0.48 eV too high (18%). Some of the measured barriers count from H₂ dissolved in the oxide, which could move that first error by 0.1 eV (6%) either way. Those are all in Si, SiGe, SiC or SiO₂, and no other material's, passivant's or step's energy was checked. On SiO₂ on strained Si₀.₇₅Ge₀.₂₅(001): The disorder of so small a cell leaves a built-in field of about 0.5 V/nm in the film, in HSE06, which shifts its levels with depth. The alloy's order has two planes of pure Si and two of half Ge in turn, which a trend with depth will follow. The three planes beside interface 2 have no Ge."], "members": [{"member": "one of the stack's own Si–O bonds, at Si104–O144, 0.6 Å into the Si₀.₇₅Ge₀.₂₅ from interface 1, strained Si₀.₇₅Ge₀.₂₅(001) under SiO₂", "note": "In HSE06 and r²SCAN the step between the relaxed ends differs from its name, as Si125–N209 also breaks.", "HSE06": 0.24, "HISS": 0.31, "r²SCAN": 0.24, "r²SCAN+rVV10": 0.25, "RPBE": 0.18}, {"member": "one of the stack's own Si–O bonds, at Si131–O190, 0.8 Å into the amorphous SiO₂ from interface 1, strained Si₀.₇₅Ge₀.₂₅(001) under SiO₂", "note": "In HSE06 the step between the relaxed ends differs from its name, as Si134–N209 also breaks. In HSE06 and r²SCAN an atom over 5 Å away moves by over 0.4 Å between the ends, so the energies may include a change in the stack itself. The two paths differ in whether Si134–N209 changes, so some of the functionals' spread may come from that.", "HSE06": 0.41, "HISS": 0.45, "r²SCAN": 0.39, "r²SCAN+rVV10": 0.39, "RPBE": 0.32}], "agreement": {"margin": 0.05, "all methods": {"on_each_member's_sign": {"agree": 2, "disagree": 0}, "on_each_pair's_order": {"agree": 1, "disagree": 0}}, "HISS against HSE06": {"on_each_member's_sign": {"agree": 2, "disagree": 0}, "on_each_pair's_order": {"agree": 1, "disagree": 0}, "mean_difference": 0.055, "mean_absolute_difference_as_percent_of_the_mean_size": 16.9, "mean_absolute_difference_in_changes_between_members_as_percent_of_their_mean_size": 17.6}, "r²SCAN against HSE06": {"on_each_member's_sign": {"agree": 2, "disagree": 0}, "on_each_pair's_order": {"agree": 1, "disagree": 0}, "mean_difference": -0.01, "mean_absolute_difference_as_percent_of_the_mean_size": 3.1, "mean_absolute_difference_in_changes_between_members_as_percent_of_their_mean_size": 11.8}, "r²SCAN+rVV10 against HSE06": {"on_each_member's_sign": {"agree": 2, "disagree": 0}, "on_each_pair's_order": {"agree": 1, "disagree": 0}, "mean_difference": -0.005, "mean_absolute_difference_as_percent_of_the_mean_size": 4.6, "mean_absolute_difference_in_changes_between_members_as_percent_of_their_mean_size": 17.6}, "RPBE against HSE06": {"on_each_member's_sign": {"agree": 2, "disagree": 0}, "on_each_pair's_order": {"agree": 1, "disagree": 0}, "mean_difference": -0.075, "mean_absolute_difference_as_percent_of_the_mean_size": 23.1, "mean_absolute_difference_in_changes_between_members_as_percent_of_their_mean_size": 17.6}}}, {"quantity": "the reaction energy, in eV", "methods_and_checks": ["Plane-wave PAW DFT, with waves that fade out about a cutoff of 510 eV and end at 561, the one k-point (¼, ¼, ¼) and 0.01 eV of Gaussian smearing. A learned potential proposed each route, and r²SCAN and HSE06 each relaxed its ends and its elastic band, unless a member's note says otherwise. The other hybrids are single points on HSE06's path, and the other functionals on r²SCAN's. Each member has its own lowest route, so the partner atoms can differ, as well as what the series changes. A route has a start and an end. Each is this route's own local minimum, with the reactants or the products side by side, and their lowest form can lie well under it. Against 10 measured activation energies of H₂'s reaction with dangling bonds and of the H's loss, with zero-point terms, HSE06 was 0.35 eV off on average (16% of their size). That missed our marks, but beat predicting no change between like cases. The others' mean misses were: HISS 0.36 eV (17%), r²SCAN 0.39 eV (18%). At the Si and Ge of a channel, its barriers counted from H₂ in the gas were on average 0.33 eV too low (21%), and its energies to free an H atom 0.48 eV too high (18%). Some of the measured barriers count from H₂ dissolved in the oxide, which could move that first error by 0.1 eV (6%) either way. Those are all in Si, SiGe, SiC or SiO₂, and no other material's, passivant's or step's energy was checked. On SiO₂ on strained Si₀.₇₅Ge₀.₂₅(001): The disorder of so small a cell leaves a built-in field of about 0.5 V/nm in the film, in HSE06, which shifts its levels with depth. The alloy's order has two planes of pure Si and two of half Ge in turn, which a trend with depth will follow. The three planes beside interface 2 have no Ge."], "members": [{"member": "one of the stack's own Si–O bonds, at Si104–O144, 0.6 Å into the Si₀.₇₅Ge₀.₂₅ from interface 1, strained Si₀.₇₅Ge₀.₂₅(001) under SiO₂", "note": "In HSE06 and r²SCAN the step between the relaxed ends differs from its name, as Si125–N209 also breaks.", "HSE06": 1.52, "HISS": 1.53, "r²SCAN": 1.6, "r²SCAN+rVV10": 1.6, "RPBE": 1.61}, {"member": "one of the stack's own Si–O bonds, at Si131–O190, 0.8 Å into the amorphous SiO₂ from interface 1, strained Si₀.₇₅Ge₀.₂₅(001) under SiO₂", "note": "In HSE06 the step between the relaxed ends differs from its name, as Si134–N209 also breaks. In HSE06 and r²SCAN an atom over 5 Å away moves by over 0.4 Å between the ends, so the energies may include a change in the stack itself. The two paths differ in whether Si134–N209 changes, so some of the functionals' spread may come from that.", "HSE06": 2.06, "HISS": 2.14, "r²SCAN": 1.93, "r²SCAN+rVV10": 1.93, "RPBE": 1.91}], "agreement": {"margin": 0.05, "all methods": {"on_each_member's_sign": {"agree": 2, "disagree": 0}, "on_each_pair's_order": {"agree": 1, "disagree": 0}}, "HISS against HSE06": {"on_each_member's_sign": {"agree": 2, "disagree": 0}, "on_each_pair's_order": {"agree": 1, "disagree": 0}, "mean_difference": 0.045, "mean_absolute_difference_as_percent_of_the_mean_size": 2.5, "mean_absolute_difference_in_changes_between_members_as_percent_of_their_mean_size": 13.0}, "r²SCAN against HSE06": {"on_each_member's_sign": {"agree": 2, "disagree": 0}, "on_each_pair's_order": {"agree": 1, "disagree": 0}, "mean_difference": -0.025, "mean_absolute_difference_as_percent_of_the_mean_size": 5.9, "mean_absolute_difference_in_changes_between_members_as_percent_of_their_mean_size": 38.9}, "r²SCAN+rVV10 against HSE06": {"on_each_member's_sign": {"agree": 2, "disagree": 0}, "on_each_pair's_order": {"agree": 1, "disagree": 0}, "mean_difference": -0.025, "mean_absolute_difference_as_percent_of_the_mean_size": 5.9, "mean_absolute_difference_in_changes_between_members_as_percent_of_their_mean_size": 38.9}, "RPBE against HSE06": {"on_each_member's_sign": {"agree": 2, "disagree": 0}, "on_each_pair's_order": {"agree": 1, "disagree": 0}, "mean_difference": -0.03, "mean_absolute_difference_as_percent_of_the_mean_size": 6.7, "mean_absolute_difference_in_changes_between_members_as_percent_of_their_mean_size": 44.4}}}, {"quantity": "the top's height over the separated reactants, with the site neutral, any molecule in the gas and any carrier at the band edge of Si₀.₇₅Ge₀.₂₅, in eV", "methods_and_checks": ["Plane-wave PAW DFT, with waves that fade out about a cutoff of 510 eV and end at 561, the one k-point (¼, ¼, ¼) and 0.01 eV of Gaussian smearing. A learned potential proposed each route, and r²SCAN and HSE06 each relaxed its ends and its elastic band, unless a member's note says otherwise. The other hybrids are single points on HSE06's path, and the other functionals on r²SCAN's. Each member has its own lowest route, so the partner atoms can differ, as well as what the series changes. A route has a start and an end. Each is this route's own local minimum, with the reactants or the products side by side, and their lowest form can lie well under it. Against 10 measured activation energies of H₂'s reaction with dangling bonds and of the H's loss, with zero-point terms, HSE06 was 0.35 eV off on average (16% of their size). That missed our marks, but beat predicting no change between like cases. The others' mean misses were: HISS 0.36 eV (17%), r²SCAN 0.39 eV (18%). At the Si and Ge of a channel, its barriers counted from H₂ in the gas were on average 0.33 eV too low (21%), and its energies to free an H atom 0.48 eV too high (18%). Some of the measured barriers count from H₂ dissolved in the oxide, which could move that first error by 0.1 eV (6%) either way. Those are all in Si, SiGe, SiC or SiO₂, and no other material's, passivant's or step's energy was checked. On SiO₂ on strained Si₀.₇₅Ge₀.₂₅(001): The disorder of so small a cell leaves a built-in field of about 0.5 V/nm in the film, in HSE06, which shifts its levels with depth. The alloy's order has two planes of pure Si and two of half Ge in turn, which a trend with depth will follow. The three planes beside interface 2 have no Ge."], "members": [{"member": "one of the stack's own Si–O bonds, at Si104–O144, 0.6 Å into the Si₀.₇₅Ge₀.₂₅ from interface 1, strained Si₀.₇₅Ge₀.₂₅(001) under SiO₂", "note": "In HSE06 and r²SCAN the step between the relaxed ends differs from its name, as Si125–N209 also breaks.", "HSE06": 2.33, "HISS": 2.37, "r²SCAN": 2.15, "r²SCAN+rVV10": 1.88, "RPBE": 2.93}, {"member": "one of the stack's own Si–O bonds, at Si131–O190, 0.8 Å into the amorphous SiO₂ from interface 1, strained Si₀.₇₅Ge₀.₂₅(001) under SiO₂", "note": "In HSE06 the step between the relaxed ends differs from its name, as Si134–N209 also breaks. In HSE06 and r²SCAN an atom over 5 Å away moves by over 0.4 Å between the ends, so the energies may include a change in the stack itself. The two paths differ in whether Si134–N209 changes, so some of the functionals' spread may come from that.", "HSE06": 2.85, "HISS": 2.96, "r²SCAN": 2.66, "r²SCAN+rVV10": 2.41, "RPBE": 3.29}], "agreement": {"margin": 0.05, "all methods": {"on_each_member's_sign": {"agree": 2, "disagree": 0}, "on_each_pair's_order": {"agree": 1, "disagree": 0}}, "HISS against HSE06": {"on_each_member's_sign": {"agree": 2, "disagree": 0}, "on_each_pair's_order": {"agree": 1, "disagree": 0}, "mean_difference": 0.075, "mean_absolute_difference_as_percent_of_the_mean_size": 2.9, "mean_absolute_difference_in_changes_between_members_as_percent_of_their_mean_size": 13.5}, "r²SCAN against HSE06": {"on_each_member's_sign": {"agree": 2, "disagree": 0}, "on_each_pair's_order": {"agree": 1, "disagree": 0}, "mean_difference": -0.185, "mean_absolute_difference_as_percent_of_the_mean_size": 7.1, "mean_absolute_difference_in_changes_between_members_as_percent_of_their_mean_size": 1.9}, "r²SCAN+rVV10 against HSE06": {"on_each_member's_sign": {"agree": 2, "disagree": 0}, "on_each_pair's_order": {"agree": 1, "disagree": 0}, "mean_difference": -0.445, "mean_absolute_difference_as_percent_of_the_mean_size": 17.2, "mean_absolute_difference_in_changes_between_members_as_percent_of_their_mean_size": 1.9}, "RPBE against HSE06": {"on_each_member's_sign": {"agree": 2, "disagree": 0}, "on_each_pair's_order": {"agree": 1, "disagree": 0}, "mean_difference": 0.52, "mean_absolute_difference_as_percent_of_the_mean_size": 20.1, "mean_absolute_difference_in_changes_between_members_as_percent_of_their_mean_size": 30.8}}}]}